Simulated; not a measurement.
{"formula": "YAlO3", "space_group": "Pnma", "property": "core-level shift in X-ray photoemission", "of": {"line": "Al 2p", "reference": "aluminium, in space group 225"}, "method": {"name": "r²SCAN without spin–orbit coupling, with a core electron taken out of one atom in a supercell of 80 atoms, and the valence electrons relaxed (ΔSCF). Our own script subtracts the reference crystal's result", "program": "VASP 6.6.1, with our DFT code and pydefect 0.10.1 for a charged supercell's images", "known_error": "In our tests on 16 lines of oxides with a gap, 11 shifts were 0.4 to 1.5 eV above the measured ones, by 1.1 on average, and the others, which were Ti's and those of the narrow-gap Bi₂O₂Se, were up to 0.8 below them."}, "notes": ["The hole leaves the supercell charged. The screening part includes a correction of +0.58 eV for its periodic images, with the electrons' permittivity of 3.8 to 3.9 that our DFT code gives in r²SCAN.", "Where Al is bonded to oxygen or fluorine, as here, its line is less sure than usual. In our tests on oxides, a second code's shifts differed from VASP's by 0.3 to 0.5 eV.", "Counted from the valence band's top, as the known error's measurements of such crystals are too, a shift tells as much of that top as of the atom's charge. Counted from the Fermi level, as most spectra are, the line would lie higher by up to that top's real distance from the conduction band. The top is r²SCAN's, whose error differs between kinds of state, so a small shift between two crystals with unlike tops may be the functional's.", "A positive shift is a higher binding energy than the reference's. The initial-state part is from the level's depth in the ground state, and the screening part is positive where the hole is screened less well than in the reference. Satellites, vibrations and surfaces are left out.", "The level's depth is from the crystal's own cell, and the screening part from two runs of the supercell with the same settings, with the hole and without. There the hole's atom is a species of its own, and the others may have softer PAW files.", "The reference was calculated at its measured structure.", "The remaining notes are on the crystal's structure and ground state.", "The gap in r²SCAN is typically 20 to 30% too narrow, by our tests."], "values": {"binding_energy_from_the_valence_band_top_eV": 71.69, "binding_energy_shift_eV": -1.01, "initial_state_part_eV": -3.24, "screening_part_eV": 2.23, "counted_from": "the valence band's top", "reference_counted_from": "the Fermi level"}, "structure": {"cell": {"a": 5.326, "b": 7.378, "c": 5.18}, "sites": [["Y", "4c", 0.0528, 0.25, 0.4879], ["Al", "4a", 0, 0, 0], ["O", "4c", 0.4783, 0.25, 0.584], ["O", "8d", 0.2066, 0.5443, 0.7063]], "relaxed_in": "r²SCAN", "starting_structure": "a calculated one from the Materials Project"}, "ground_state": {"method": "r²SCAN", "program": "our DFT code", "energy_above_hull_meV_per_atom": 0, "magnetic_order": "none"}, "run_times": {"this_property": ["Our DFT code, r²SCAN DFPT permittivity and Born charges with their ground state (20 atoms, 54 k-points, 54-point k-mesh for the density and further k-points of its own for the field's response): 7 s on 16 vCPUs (AMD EPYC).", "pydefect, image-charge correction: 2 s on 4 vCPUs (AMD EPYC).", "Its runs, timed or not, include those on its reference."]}}